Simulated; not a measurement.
{"material": "amorphous Zr₅₂Hf₂₆Y₂₂ oxide", "family": "amorphous high-κ oxides", "design": {"base": "Zr", "second": "Y", "second_percent": 22, "third": "Hf", "third_percent": 26, "fourth": null, "fourth_percent": 0, "nitrogen": 0}, "nominal_atomic_percent": {"Hf": 9.0, "O": 65.4, "Y": 7.61, "Zr": 17.99}, "method": "One cell of this glass, which learned potentials quenched from the melt and DFT then relaxed. One cell's values scatter about the glass's. Springs kept the hot anions from pairing. So fast a quench leaves more disorder than a real glass has, and the composition may really crystallise or unmix. VASP then calculated the cells in r²SCAN+rVV10 at one k-point, without spin. A cell counts as relaxed if no force is over 0.15 eV/Å. A learned potential proposes how the ions follow a strain or a field, and directions in which it slides are pinned. That can leave one cell's modulus a fifth too high. The moduli are Voigt's averages, an upper bound. Neighbours are counted within 1.32 times the cation's usual distance to its three nearest anions, and their means are over the cations. The mean bond length averages each kind of bond's median. The formation energy is from the elements' crystals and molecules, whose runs had their own cutoff and k-meshes, with no correction. The electrons' responses are plain r²SCAN's. The spectrum is of independent electrons on a finer mesh, with the empty bands raised by HSE06's shift. Tauc's line is fitted where α is 30,000 to 200,000 per cm, and no gap is given where it ends well below the cells' lowest transitions. The index is at 633 nm, from ε∞ in a finite field, with that spectrum's dispersion.", "check_against_measurements": {"summary": "Against measurements on dense films and bulk glasses of oxides and oxynitrides, this method's mean error, and its root-mean-square error in a change, were: density 1% low and 5% (45 cases); Young's modulus 18% low and 21% (29 cases); index 1% high and 3% (34 cases); dielectric constant κ 3% low and 37% (76 cases); Tauc gap 13% low and 23% (31 cases, and 1 with no value). Over amorphous materials of all sorts, they were 1% high and 2% for 50 bond lengths, and 1% high and 13% for 53 coordination numbers. No formation energy or thermal conductivity was compared.", "properties": {"density": {"bar": "met", "least_change_taken_as_resolved": "12%"}, "Young's modulus": {"bar": "missed, with an error in a change of 21% (23% among films), against a bar of 11% and 64% for predicting no change", "least_change_taken_as_resolved": "26%"}, "refractive index": {"bar": "missed, with an error in a change of 4.1% among films, against a bar of 3.5% and 19% for predicting no change", "least_change_taken_as_resolved": "7%"}, "dielectric constant κ": {"bar": "missed, with an error in a change of 37% (45% among films), against a bar of 15% and 90% for predicting no change", "least_change_taken_as_resolved": "57%"}, "Tauc gap": {"bar": "missed, with an error in a change of 23%, against a bar of 9% and 39% for predicting no change", "least_change_taken_as_resolved": "26%"}, "mean bond length": {"bar": "missed, with an error in a change of 2.7% among films, against a bar of 2% and 22% for predicting no change", "least_change_taken_as_resolved": "4%"}, "mean coordination number": {"bar": "missed, with an error in a change of 13% (15% among films), against a bar of 10% and 69% for predicting no change", "least_change_taken_as_resolved": "17%"}}}, "known_limit": "In the comparison with measurements, five of nine films with much La or Zr had a calculated κ of 1.6 to 1.8 times the measured one, though two of LaLuO₃ had a third too little. So a rise in κ that comes from adding either may not be real.", "atoms_in_the_cell": {"Hf": 9, "O": 66, "Y": 8, "Zr": 18}, "density_g_per_cm3": 6.708, "youngs_modulus_gpa": 135.133, "mean_coordination": 6.743, "mean_bond_length_angstrom": 2.182, "formation_energy_ev_per_atom": -3.729, "static_dielectric_constant": 23.668, "refractive_index": 2.156, "tauc_gap_ev": 5.041, "bulk_modulus_gpa": 129.471, "shear_modulus_gpa": 50.953, "electronic_dielectric_constant": 4.5, "hse06_gap_between_levels_at_gamma_ev": 5.069, "failures": [], "structure_from_the_learned_potential": {"cubic_cell_side_angstrom": 10.783, "positions_angstrom": {"Hf": [[3.631, 5.512, 4.116], [8.619, 7.87, 10.578], [9.266, 7.627, 3.234], [5.824, 9.583, 0.558], [6.37, 6.145, 2.402], [0.361, 10.484, 9.102], [6.529, 8.325, 8.105], [0.213, 5.215, 9.06], [4.685, 0.929, 6.457]], "O": [[3.454, 4.456, 0.263], [7.759, 2.087, 3.933], [0.558, 6.049, 0.263], [9.709, 1.377, 5.795], [3.87, 2.33, 4.614], [2.787, 6.916, 1.0], [6.083, 5.169, 0.5], [9.315, 6.244, 9.67], [8.01, 2.294, 7.455], [7.262, 4.501, 3.059], [10.49, 5.293, 7.107], [9.556, 3.708, 9.064], [4.741, 4.76, 8.724], [5.201, 7.645, 1.05], [7.88, 10.243, 7.301], [4.788, 4.572, 2.742], [10.283, 8.759, 9.793], [4.455, 7.569, 8.809], [2.066, 4.779, 3.146], [5.518, 1.861, 2.608], [8.39, 7.754, 7.417], [4.5, 10.021, 9.915], [6.164, 2.438, 5.91], [2.521, 4.857, 5.736], [3.826, 1.923, 10.482], [5.758, 0.231, 4.82], [8.003, 6.993, 1.532], [0.069, 9.245, 4.333], [2.942, 10.702, 6.555], [2.002, 9.057, 9.866], [8.657, 4.385, 5.396], [1.785, 0.712, 4.422], [9.959, 8.532, 1.507], [1.751, 9.252, 1.933], [6.755, 9.545, 2.44], [3.667, 9.537, 4.151], [10.144, 5.897, 3.128], [2.61, 8.074, 6.797], [1.013, 2.749, 7.383], [6.702, 3.08, 9.674], [6.664, 0.747, 0.576], [2.512, 1.282, 1.989], [7.445, 7.049, 4.081], [8.2, 9.842, 4.706], [9.648, 0.994, 9.432], [7.386, 4.948, 7.769], [0.354, 9.766, 7.128], [5.178, 4.866, 5.411], [5.193, 9.663, 7.212], [0.736, 0.493, 0.298], [9.265, 1.109, 1.896], [2.34, 7.275, 4.121], [2.236, 0.521, 8.92], [6.07, 7.246, 6.442], [0.976, 3.553, 10.219], [7.35, 9.378, 9.917], [4.894, 7.125, 3.552], [4.195, 10.122, 1.696], [9.641, 7.262, 5.337], [5.628, 1.332, 8.129], [3.736, 2.692, 7.085], [2.182, 5.477, 8.651], [0.282, 3.506, 4.902], [0.297, 3.142, 1.849], [8.656, 3.724, 0.741], [6.882, 6.916, 9.655]], "Y": [[3.746, 6.108, 7.21], [0.57, 5.728, 5.026], [0.467, 0.264, 2.59], [2.779, 3.156, 8.973], [7.472, 0.855, 9.175], [5.298, 3.059, 0.728], [6.023, 8.828, 4.707], [9.326, 3.695, 3.181]], "Zr": [[9.441, 9.16, 6.217], [1.906, 9.348, 5.301], [7.798, 1.014, 5.801], [9.778, 3.229, 6.846], [0.947, 8.047, 0.476], [5.989, 3.403, 7.722], [7.392, 0.675, 2.491], [2.849, 0.283, 0.182], [1.652, 4.632, 1.232], [3.35, 9.43, 8.222], [7.932, 6.141, 6.115], [7.785, 4.857, 9.894], [3.764, 0.727, 3.382], [10.11, 2.474, 0.111], [5.924, 3.333, 4.113], [3.475, 8.232, 2.438], [4.473, 6.191, 10.401], [1.983, 2.663, 5.627]]}}, "structure_relaxed_by_dft": {"cubic_cell_side_angstrom": 10.748, "positions_angstrom": {"Hf": [[3.612, 5.485, 4.106], [8.603, 7.849, 10.537], [9.225, 7.621, 3.223], [5.812, 9.541, 0.56], [6.347, 6.138, 2.391], [0.359, 10.45, 9.066], [6.509, 8.304, 8.079], [0.208, 5.201, 9.032], [4.679, 0.915, 6.419]], "O": [[3.438, 4.429, 0.283], [7.752, 2.084, 3.928], [0.54, 6.033, 0.258], [9.707, 1.348, 5.794], [3.86, 2.344, 4.596], [2.763, 6.885, 1.014], [6.062, 5.154, 0.501], [9.271, 6.217, 9.624], [7.983, 2.282, 7.434], [7.247, 4.49, 3.031], [10.426, 5.29, 7.076], [9.528, 3.692, 9.03], [4.725, 4.753, 8.706], [5.173, 7.614, 1.062], [7.849, 10.198, 7.278], [4.779, 4.563, 2.738], [10.258, 8.73, 9.747], [4.442, 7.554, 8.78], [2.051, 4.74, 3.155], [5.507, 1.854, 2.607], [8.358, 7.723, 7.398], [4.495, 9.977, 9.872], [6.145, 2.416, 5.887], [2.511, 4.84, 5.733], [3.841, 1.903, 10.43], [5.745, 0.237, 4.76], [7.981, 6.972, 1.52], [0.048, 9.217, 4.298], [2.921, 10.691, 6.529], [1.997, 9.032, 9.826], [8.591, 4.349, 5.373], [1.784, 0.707, 4.401], [9.922, 8.513, 1.488], [1.757, 9.249, 1.921], [6.745, 9.468, 2.433], [3.663, 9.504, 4.147], [10.118, 5.89, 3.104], [2.608, 8.05, 6.767], [1.01, 2.762, 7.382], [6.674, 3.06, 9.64], [6.639, 0.73, 0.589], [2.511, 1.3, 1.965], [7.407, 7.024, 4.069], [8.169, 9.826, 4.671], [9.616, 0.992, 9.376], [7.357, 4.927, 7.743], [0.366, 9.708, 7.094], [5.171, 4.852, 5.418], [5.174, 9.625, 7.137], [0.731, 0.491, 0.282], [9.222, 1.086, 1.87], [2.32, 7.248, 4.109], [2.231, 0.518, 8.88], [6.035, 7.205, 6.434], [0.972, 3.544, 10.194], [7.333, 9.349, 9.877], [4.868, 7.096, 3.562], [4.199, 10.1, 1.696], [9.6, 7.238, 5.308], [5.613, 1.306, 8.092], [3.735, 2.687, 7.065], [2.182, 5.479, 8.639], [0.274, 3.502, 4.896], [0.3, 3.093, 1.851], [8.626, 3.712, 0.74], [6.85, 6.9, 9.625]], "Y": [[3.752, 6.094, 7.181], [0.574, 5.728, 5.009], [0.465, 0.298, 2.574], [2.772, 3.145, 8.955], [7.441, 0.852, 9.154], [5.292, 3.043, 0.734], [5.972, 8.79, 4.723], [9.303, 3.684, 3.172]], "Zr": [[9.404, 9.134, 6.188], [1.886, 9.335, 5.283], [7.791, 1.012, 5.783], [9.742, 3.229, 6.837], [0.946, 8.027, 0.481], [5.957, 3.389, 7.695], [7.362, 0.645, 2.512], [2.851, 0.275, 0.176], [1.635, 4.608, 1.235], [3.335, 9.406, 8.187], [7.893, 6.111, 6.092], [7.748, 4.843, 9.866], [3.757, 0.734, 3.364], [10.069, 2.45, 0.108], [5.927, 3.337, 4.104], [3.461, 8.205, 2.438], [4.446, 6.169, 10.362], [1.98, 2.654, 5.617]]}}, "run_times": ["melt and quench on the learned potential PET-MAD-S 1.6 (with VASP's single points, to correct its pressure), 6 runs (96 to 101 atoms): 5,126 to 9,340 s each on 4 vCPUs (AMD EPYC, Intel Xeon).", "r²SCAN+rVV10 relaxation in VASP, 6 runs (96 to 101 atoms): 280 to 590 s each on 16 vCPUs (AMD EPYC, Intel Xeon).", "r²SCAN response to a field in VASP, 4 runs (96 to 101 atoms): 1,079 to 2,159 s each on 16 vCPUs (AMD EPYC, Intel Xeon).", "r²SCAN+rVV10 force constants in VASP, 4 runs (96 to 101 atoms): 342 to 514 s each on 16 vCPUs (AMD EPYC, Intel Xeon).", "r²SCAN+rVV10 elastic constants in VASP, 6 runs (96 to 101 atoms): 674 to 1,317 s each on 16 vCPUs (AMD EPYC, Intel Xeon).", "HSE06 levels in VASP, 4 runs (96 to 101 atoms): 209 to 471 s each on 16 vCPUs (AMD EPYC, Intel Xeon).", "r²SCAN optical spectrum in VASP, 4 runs (96 to 101 atoms): 516 to 1,154 s each on 16 vCPUs (AMD EPYC, Intel Xeon)."]}